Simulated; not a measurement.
{"formula": "Ni5Zn4In", "space_group": "P4/mmm", "property": "Bader charges", "method": {"name": "r²SCAN, with Bader's analysis of the density", "program": "our DFT code", "known_error": "In our tests on over 100 crystals, our DFT code's and VASP's mean charges of an element differed by 0.01 e in the median, and by about 0.3 e at most, in perchlorates, where our DFT code's match a calculation with all the electrons."}, "notes": ["Sites are numbered by element in the order of the structure's list, and are given only where an element's atoms differ by 0.05 e or more.", "A Bader charge is not an oxidation state: in a salt it's usually smaller, and in an alloy it also counts how the atoms share the space.", "Our own script averages the atoms' charges, and gives any maximum of the density on a bond between two like atoms of a non-metal or metalloid to those atoms.", "Electrons between the atoms, as in an electride, count as an atom's unless the density has a maximum there."], "structure": {"cell": {"a": 2.894, "c": 14.658}, "sites": [["Ni", "1a", 0, 0, 0], ["Ni", "2g", 0, 0, 0.1887], ["Ni", "2g", 0, 0, 0.3793], ["Zn", "2h", 0.5, 0.5, 0.0947], ["Zn", "2h", 0.5, 0.5, 0.2848], ["In", "1d", 0.5, 0.5, 0.5]], "relaxed_in": "r²SCAN", "starting_structure": "a calculated one from the Alexandria database"}, "values": {"mean_charges_e": {"Ni": -0.25, "Zn": 0.23, "In": 0.35}, "charges_of_unlike_sites_e": {"Ni1": -0.23, "Ni2": -0.23, "Ni3": -0.29}, "mean_basin_volumes_Å3": {"Ni": 12.4, "Zn": 11.3, "In": 15.9}}, "ground_state": {"method": "r²SCAN", "program": "our DFT code", "energy_above_hull_meV_per_atom": 42, "magnetic_order": "none"}, "run_times": {"this_property": ["Our DFT code, r²SCAN single point with Bader charges (10 atoms, 864 k-points): 32 s on 4 vCPUs (AMD EPYC)."]}}